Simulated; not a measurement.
{"formula": "Bi12O16(PO4)", "space_group": "I23", "property": "relaxed structure and formation energy", "method": {"name": "r²SCAN", "program": "dft", "known_error": "On oxides and halides in our tests, it missed measured formation enthalpies by 0.07 eV per atom and volumes by 1% on average. Its competing phases and elements may have used any of our builds. Put on one zero, their energies agreed within 0.13 meV per atom in nine of ten, but about one magnetic run in fifty ended in another state."}, "notes": ["A learned potential took the relaxation's first steps, and DFT finished it. No distortion of lower symmetry was looked for, except any that an order of spins or orbitals brings, so the crystal may be unstable against one.", "The hull is built from a list of measured and predicted phases of these elements, in the same method. Most of those were relaxed by a learned potential and then loosely by DFT, which in a few left the potential's cell as it was.", "Without spin–orbit coupling, which lowers free atoms of Tl, Pb, Bi and Po, the cohesive energy is too high.", "The states at the Fermi level are averaged over about 0.1 eV.", "A label such as O1 counts that element's sites, in the structure's order.", "The formation energy is relative to rhombohedral Bi, black P (measured enthalpies usually start from red P or else from white P, which lies higher) and O₂ molecules.", "Our list of phases has no other structure of this formula, so none was compared.", "The relaxed crystal is itself among the listed phases, one from the Materials Project."], "caution": "Some of these results are doubtful; see the notes after them.", "values": {"formation_energy_eV_per_atom": -1.417, "energy_above_hull_meV_per_atom": 19, "cohesive_energy_eV_per_atom": 4.07, "band_gap_eV": 0.0, "states_at_fermi_level_per_eV_per_atom": 0.17, "unenhanced_sommerfeld_coefficient_mJ_per_K2_per_mol_of_atoms": 0.41, "density_g_per_cm3": 8.89, "volume_Å3_per_atom": 16.18, "magnetic_order": "none", "formation_energy_with_spin_orbit_eV_per_atom": -1.273, "band_gap_with_spin_orbit_eV": 0.0, "states_at_fermi_level_with_spin_orbit_per_eV_per_atom": 0.16, "dimensions_of_bonding": 3, "is_polar": false, "nearest_neighbours_Å": {"P–O": 1.55, "Bi–O": 2.11}, "neighbours": {"Bi": "6 O (3 at 2.11 to 2.22 and 3 at 2.59 to 3.04 Å) [1 more O at 3.31 Å]", "P": "4 O at 1.55 Å", "O1": "3 Bi at 2.22 Å", "O2": "1 P at 1.55 Å and 3 Bi at 2.81 Å", "O3": "4 Bi (2 at 2.11 to 2.18, 1 at 2.59 and 1 at 3.04 Å, the nearest two 119° apart)"}, "shortest_distances_of_other_pairs_Å": {"Bi–Bi": 3.63}, "lowest_mixture_of_other_formulas": [{"formula": "Bi15O21(PO4)", "space_group": "R3", "share_of_atoms": 0.897, "formation_energy_eV_per_atom": -1.421, "structure_is_from": "the Materials Project"}, {"formula": "Bi3O3(PO4)", "space_group": "C2/m", "share_of_atoms": 0.093, "formation_energy_eV_per_atom": -1.736, "structure_is_by_analogy": true}, {"formula": "Bi", "share_of_atoms": 0.01}], "energy_above_that_mixture_meV_per_atom": 19}, "structure": {"cell": {"a": 10.222}, "sites": [["Bi", "24f", 0.023, 0.1758, 0.3234], ["P", "2a", 0, 0, 0], ["O", "8c", 0.2003, 0.2003, 0.2003], ["O", "8c", 0.4122, 0.4122, 0.4122], ["O", "24f", 0.0094, 0.3667, 0.7486]], "relaxed_in": "r²SCAN", "before_relaxation": {"source": "a calculated one from the Materials Project", "space_group": "I23", "cell": {"a": 10.184}, "sites": [["Bi", "24f", 0.022, 0.1754, 0.3238], ["P", "2a", 0, 0, 0], ["O", "8c", 0.2015, 0.2015, 0.2015], ["O", "8c", 0.412, 0.412, 0.412], ["O", "24f", 0.0078, 0.368, 0.7517]]}}, "notes_on_the_results": {"notes": ["The values with spin–orbit coupling rest on a further run, with no atom moved. All the others leave it out. In our tests on four compounds of Pb, formation energies lay 0.12 eV per atom below measured enthalpies on average without the coupling, and 0.03 below with it. The coupling's change in the states at the Fermi level is only rough, above all near a band's edge, since its tetrahedra aren't corrected for the bands' curvature.", "Through its 6 O, Bi shares edges with 5 Bi, and corners with 6 Bi (Bi–O–Bi 102 to 146°) and 1 P. Through its 4 O, P shares corners with 12 Bi.", "No moments survive from a start with parallel spins.", "Its Fermi level lies about 0.3 eV above a gap of about 3.0 eV, with 1 electron between them for every 33 atoms. A functional without exact exchange, or a high symmetry, can spread out a carrier that the real crystal traps."]}, "run_times": {"relaxation_and_ground_state": ["The learned potential PET-MAD, first guess at the structure, which DFT may not use (33 atoms): 12 s on 4 vCPUs (Intel Xeon).", "r²SCAN single point, 3 runs (33 atoms): from 11 s (32 k-points, light settings) to 39 s (3×3×3 k-mesh, spin-polarised) on 4 vCPUs (Intel Xeon 6975P-C), summing to 74 s.", "r²SCAN single point (33 atoms, 6×6×6 k-mesh, spin-polarised): 29 s on 16 vCPUs (AMD EPYC).", "r²SCAN relaxation, 2 runs (33 atoms): 74 s (5×5×5 k-mesh, 7 steps) and 91 s (6×6×6 k-mesh, 2 steps) on 4 vCPUs.", "r²SCAN single point with band energies (33 atoms, 5×5×5 k-mesh, bands at 35 k-points): 51 s on 4 vCPUs (AMD EPYC 9R45).", "r²SCAN single point with density of states (33 atoms, 32 k-points, 256-point k-mesh for the density of states): 80 s on 4 vCPUs (Intel Xeon Platinum 8488C).", "r²SCAN+SOC single point with density of states (33 atoms, 32 k-points, 256-point k-mesh for the density of states): 51 s on 16 vCPUs (AMD EPYC).", "Together these used 47 vCPU-minutes."]}}